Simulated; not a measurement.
{"formula": "CoRu3", "space_group": "P-6m2", "property": "optical response and colour of a metal", "method": {"name": "r²SCAN", "program": "dft", "known_error": "In our tests on 21 metals, its reflectance near 633 nm missed the measured one by 4 percentage points in the median, but by 19 to 28 in copper, TiN and AuAl₂, and in an earlier test by 38 in VN."}, "notes": ["The spectrum is that of independent particles, without local fields or spin–orbit coupling. The free electrons' damping isn't calculated, but taken as 0.1 eV. The transitions between bands are smeared by 0.1 eV, and their lifetimes, which would smooth peaks and dips, are left out.", "A reflectance is a flat surface's at normal incidence, and the colour is that of its mirror reflection in daylight. They and ε are means over polarisations. The film is free-standing and has that mean ε, and the sunlight is AM1.5G. The sphere is far smaller than the wavelength, and a value for a range is a mean over photon energy.", "These are the figures of the magnetic order that is given, and can change much with that order. The plasma energy and colour can be far off if the moments are false.", "The lowest plasmon is taken as the first energy at which ε₁ rises through zero with an ε₂ under 2, or under 5 if that zero is sharp. The strongest peak of energy loss can lie far higher. Over 8 eV ε₁ often grazes zero, so the plasmon can be many eV wide, and another zero could have counted. Its energy hasn't been tested against measurement.", "The remaining notes are on the crystal's structure and ground state.", "r²SCAN puts the magnetic metals Cr, Fe and Co too low in energy beside many of their compounds, so one that has been made can seem unstable, most of all where that element is among its competing phases.", "r²SCAN can give a metal moments that are too large, or that the real one lacks, and can choose the wrong order."], "values": {"unscreened_plasma_energy_of_free_electrons_eV": 7.14, "least_unscreened_plasma_energy_over_polarisations_eV": 6.71, "polarisation_of_plasmon_and_onset": "none, as they are those of the mean ε", "lowest_plasmon_eV": 10.61, "interband_onset_eV": null, "reflectance_percent": {"450 nm": 71, "550 nm": 73, "633 nm": 72, "650 nm": 72}, "permittivity_at_633_nm": {"ε1": -8.9, "ε2": 57}, "interband_ε2": {"0.5 eV": 66, "0.75 eV": 67, "1 eV": 51, "1.25 eV": 52, "1.5 eV": 56, "2 eV": 56, "3 eV": 29, "5 eV": 7.5}, "plasmonic_quality_−ε1/ε2_at_633_nm": 0.16, "colour_CIELAB": {"L*": 88, "a*": 0, "b*": 1, "C*": 1}, "sunlight_absorbed_by_an_opaque_piece_percent": 28, "daylight_through_a_10_nm_film_percent": 6, "width_of_hyperbolic_range_eV": 0.0, "absorption_of_a_small_sphere_in_water_um2_per_um3": {"400 to 700 nm": 6.0, "700 to 1350 nm": 2.4}, "mean_interband_ε2_from_800_to_2500_nm": 58}, "structure": {"cell": {"a": 2.677, "c": 8.337}, "sites": [["Co", "1a", 0, 0, 0], ["Ru", "1b", 0, 0, 0.5], ["Ru", "2h", "1/3", "2/3", 0.2462]], "relaxed_in": "r²SCAN", "starting_structure": "an ordered model of a disordered alloy, made by putting other elements into a structure from the Materials Project or the Crystallography Open Database and relaxing it with the learned potential PET-OMat"}, "ground_state": {"method": "r²SCAN", "program": "dft", "energy_above_hull_meV_per_atom": 108, "magnetic_order": "ferromagnetic"}, "notes_on_the_results": {"notes": ["The free electrons' plasma energy is 7.14 eV (7.4 across c and 6.7 along c). The mean ε₁ first rises through zero at 1.20 eV, but with an ε₂ of 54 that is too damped to count as a plasmon. The lowest zero that is sharp, or has little loss, is the plasmon at 10.61 eV.", "Up to 8 eV, the mean ε₂ of the transitions between bands has a local peak of 63 at 1.8 eV. It is already over 1 at 0.3 eV, the lowest energy that is looked at, so no onset is given. A clear window, in which it stays under 1 just above the plasmon, is looked for only where the plasmon lies under 5 eV.", "At 633 nm, depending on the polarisation, it reflects 71% across c and 74% along c, a contrast of 3 points.", "The absorption of a small sphere of it in water has no strong, clear peak between 0.5 and 5 eV, but rises to 39 μm² per μm³ by 5 eV. The sphere's plasmon needs ε₁ near −3.5 and a small ε₂.", "From 1.08 eV to 1.88 eV, ε₁ is negative for one polarisation and positive for another. But to count as hyperbolic it has to be larger in size than ε₂ in both, and no such range is 0.05 eV wide. Within that stretch it comes nearest at 1.60 eV, where ε is 19 + 57i across c and −22 + 64i along c."]}, "run_times": {"this_property": ["r²SCAN single point with independent-particle optics (4 atoms, 5,000 k-points, 38 empty bands, spin-polarised): 46 min on 4 vCPUs (AMD EPYC)."]}}